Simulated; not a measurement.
{"formula": "CaGa2GeO6", "space_group": "C2/c", "property": "phonon spectrum", "method": {"name": "harmonic phonons by finite displacements in r²SCAN", "program": "Our DFT code for the forces and phonopy 4.13 for the dynamical matrices, with our own scripts for the force constants, their interpolation and the sums", "known_error": "In our tests of r²SCAN, 11 of 136 crystals with a measured structure had an imaginary mode, and in 7 crystals whose lowest mode was at 20i to 73i cm⁻¹, VASP's lay within 9 cm⁻¹ of it. Those tests had phonopy's usual interpolation, and not this one, which hasn't been tested against measurement. It's least sure for the softest sound waves, which it can make too stiff or too soft, above all in layers, chains or molecules."}, "notes": ["The force constants are from frozen waves at 6 distinct wavevectors, on a superlattice that is at least 11 Å across.", "The LO–TO splitting is from Born charges and ε∞ found by perturbation theory in our DFT code with r²SCAN.", "The optical frequencies at Γ are without the shift of the longitudinal modes.", "The zone's boundary is listed only where a wave doubles the cell.", "A negative frequency is an imaginary one.", "Wavevectors q are in the reciprocal axes of the conventional cell. After ≡ comes the shortest equivalent one.", "The remaining notes are on the crystal's structure and ground state.", "The gap in r²SCAN is typically 20 to 30% too narrow, by our tests."], "caution": "Some of these results are doubtful; see the notes after them.", "structure": {"cell": {"a": 8.932, "b": 10.875, "c": 5.921, "beta": 115.54}, "sites": [["Ca", "4e", 0, 0.1043, 0.25], ["Ga", "8f", 0.132, 0.4216, 0.1642], ["Ge", "4e", 0, 0.8087, 0.25], ["O", "8f", 0.0987, 0.2581, 0.0459], ["O", "8f", 0.1221, 0.4402, 0.4727], ["O", "8f", 0.1279, 0.084, 0.6896]], "relaxed_in": "r²SCAN", "starting_structure": "a calculated one from the Alexandria database"}, "values": {"has_imaginary_modes": true, "most_imaginary_frequency_cm-1": -36, "most_imaginary_at": "Γ", "highest_frequency_cm-1": 870, "optical_frequencies_at_gamma_cm-1": [-36, 51, 118, 122, 135, 151, 152, 153, 160, 177, 195, 206, 211, 221, 221, 231, 237, 245, 261, 263, 273, 290, 291, 308, 315, 321, 324, 330, 344, 351, 380, 395, 404, 416, 418, 423, 423, 438, 446, 458, 476, 481, 490, 516, 521, 629, 657, 680, 705, 718, 741, 755, 795, 813, 823, 826, 833], "highest_longitudinal_frequency_at_gamma_cm-1": 870, "frequencies_at_zone_boundary_cm-1": {"q = (1/2, 1/2, 1/2)": [-18, 31, 97, 97, 104, 122, 129, 136, 137, 149, 162, 167, 172, 172, 205, 210, 214, 221, 230, 230, 245, 252, 255, 261, 285, 286, 294, 305, 328, 331, 359, 367, 368, 374, 387, 396, 402, 423, 436, 437, 443, 448, 456, 456, 476, 492, 544, 546, 659, 662, 694, 709, 728, 743, 758, 788, 825, 827, 829, 858], "q = (1, 0, 0) ≡ (0, 1, 0)": [11, 14, 72, 98, 102, 107, 109, 117, 135, 137, 149, 171, 188, 191, 191, 206, 207, 211, 222, 239, 252, 253, 268, 274, 280, 294, 294, 318, 327, 343, 345, 365, 375, 376, 383, 388, 407, 412, 432, 443, 447, 458, 466, 489, 493, 503, 507, 526, 630, 659, 709, 735, 736, 738, 745, 800, 813, 828, 829, 850], "q = (1/2, 1/2, 0)": [13, 55, 70, 85, 91, 119, 123, 126, 141, 146, 149, 166, 182, 192, 195, 207, 208, 215, 224, 238, 253, 254, 261, 265, 276, 307, 310, 311, 315, 332, 352, 354, 365, 380, 389, 408, 415, 423, 438, 442, 449, 454, 459, 478, 486, 506, 515, 530, 630, 665, 685, 708, 745, 746, 777, 792, 818, 822, 835, 838], "q = (0, 0, 1/2)": [48, 48, 96, 96, 107, 107, 136, 136, 152, 152, 158, 158, 175, 175, 199, 199, 226, 226, 240, 240, 258, 258, 266, 266, 275, 275, 288, 288, 312, 312, 341, 341, 386, 386, 399, 399, 418, 418, 431, 431, 450, 450, 465, 465, 475, 475, 545, 545, 671, 671, 691, 691, 746, 746, 759, 759, 829, 829, 846, 846], "q = (1, 0, 1/2)": [67, 67, 101, 101, 106, 106, 115, 115, 139, 139, 172, 172, 178, 178, 210, 210, 222, 222, 233, 233, 246, 246, 263, 263, 282, 282, 297, 297, 321, 321, 357, 357, 373, 373, 391, 391, 416, 416, 436, 436, 446, 446, 461, 461, 474, 474, 551, 551, 668, 668, 678, 678, 750, 750, 772, 772, 825, 825, 842, 842]}, "dispersion_cm-1": {"(ζ, 0, 0)": {"ζ = 0": [-36, 0, 0, 0, 98, 118, 122, 135, 151, 151, 153, 160, 177, 195, 206, 211, 221, 228, 231, 245, 249, 261, 263, 273, 290, 302, 308, 315, 324, 330, 339, 351, 360, 380, 404, 416, 418, 420, 423, 438, 446, 458, 476, 481, 485, 513, 516, 521, 630, 657, 680, 705, 741, 755, 786, 795, 813, 823, 827, 833], "ζ = 1/2*": [17, 67, 69, 80, 99, 108, 118, 125, 133, 141, 157, 175, 185, 192, 203, 204, 208, 212, 228, 243, 246, 250, 258, 258, 289, 299, 308, 311, 322, 333, 349, 350, 378, 381, 394, 408, 416, 422, 426, 441, 455, 459, 463, 477, 486, 500, 517, 532, 630, 664, 686, 707, 746, 747, 780, 790, 819, 821, 827, 841], "ζ = 1": [11, 14, 72, 98, 102, 107, 109, 117, 135, 137, 149, 171, 188, 191, 191, 206, 207, 211, 222, 239, 252, 253, 268, 274, 280, 294, 294, 318, 327, 343, 345, 365, 375, 376, 383, 388, 407, 412, 432, 443, 447, 458, 466, 489, 493, 503, 507, 526, 630, 659, 709, 735, 736, 738, 745, 800, 813, 828, 829, 850]}, "(0, ζ, 0)": {"ζ = 0": [-36, 0, 0, 0, 51, 118, 122, 135, 151, 151, 153, 160, 177, 195, 206, 211, 221, 221, 236, 237, 252, 261, 263, 273, 290, 291, 315, 321, 324, 330, 335, 344, 351, 380, 395, 404, 416, 418, 423, 431, 439, 458, 471, 481, 490, 507, 516, 521, 629, 657, 705, 718, 738, 741, 755, 806, 813, 826, 833, 852], "ζ = 1/4*": [-38, 29, 29, 41, 52, 115, 122, 134, 142, 149, 154, 162, 182, 197, 201, 212, 214, 223, 235, 241, 246, 262, 263, 274, 289, 291, 313, 321, 327, 330, 338, 342, 356, 376, 398, 400, 412, 419, 425, 433, 445, 454, 467, 483, 492, 506, 518, 519, 629, 657, 705, 720, 737, 740, 755, 805, 813, 826, 832, 852], "ζ = 1/2*": [-33, 43, 50, 60, 80, 110, 121, 127, 132, 144, 156, 162, 185, 198, 200, 205, 209, 224, 232, 237, 247, 263, 264, 269, 288, 291, 306, 322, 325, 336, 343, 349, 362, 372, 392, 404, 405, 415, 435, 436, 446, 453, 462, 486, 494, 506, 514, 522, 629, 657, 707, 724, 737, 739, 753, 803, 813, 827, 831, 851], "ζ = 1": [11, 14, 72, 98, 102, 107, 109, 117, 135, 137, 149, 171, 188, 191, 191, 206, 207, 211, 222, 239, 252, 253, 268, 274, 280, 294, 294, 318, 327, 343, 345, 365, 375, 376, 383, 388, 407, 412, 432, 443, 447, 458, 466, 489, 493, 503, 507, 526, 630, 659, 709, 735, 736, 738, 745, 800, 813, 828, 829, 850]}, "(0, 0, ζ)": {"ζ = 0": [-36, 0, 0, 0, 63, 118, 122, 135, 151, 151, 153, 160, 177, 195, 206, 211, 221, 222, 231, 237, 245, 261, 263, 273, 290, 300, 308, 315, 324, 327, 330, 350, 351, 380, 404, 414, 416, 418, 423, 435, 438, 446, 458, 476, 481, 516, 521, 527, 657, 680, 682, 705, 732, 741, 755, 795, 813, 823, 833, 867], "ζ = 1/4*": [22, 51, 59, 63, 92, 117, 120, 138, 148, 151, 161, 162, 173, 184, 194, 206, 221, 228, 237, 241, 251, 257, 267, 270, 279, 293, 296, 298, 321, 324, 333, 351, 364, 389, 396, 401, 417, 424, 428, 431, 443, 449, 464, 469, 473, 497, 531, 542, 661, 678, 683, 701, 739, 742, 753, 780, 824, 828, 833, 861], "ζ = 1/2": [48, 48, 96, 96, 107, 107, 136, 136, 152, 152, 158, 158, 175, 175, 199, 199, 226, 226, 240, 240, 258, 258, 266, 266, 275, 275, 288, 288, 312, 312, 341, 341, 386, 386, 399, 399, 418, 418, 431, 431, 450, 450, 465, 465, 475, 475, 545, 545, 671, 671, 691, 691, 746, 746, 759, 759, 829, 829, 846, 846]}}, "density_of_states": {"bin_width_cm-1": 50, "percent_of_modes": [2, 4, 9, 8, 11, 9, 7, 8, 9, 8, 4, 0, 1, 4, 5, 3, 6, 1], "percent_imaginary": 0.7}, "mean_frequency_cm-1": null, "zero_point_energy_meV_per_atom": null, "vibrational_entropy_J_per_K_mol_atoms": null, "isochoric_heat_capacity_J_per_K_mol_atoms": null}, "ground_state": {"method": "r²SCAN", "program": "our DFT code", "energy_above_hull_meV_per_atom": 91, "magnetic_order": "none"}, "notes_on_the_results": {"notes": ["For the interpolation, each force constant, apart from the dipoles' part, which is summed by Ewald's method, is shared among its pair's periodic images, with weights that fall as the seventh power of their distance, and the shares are then adjusted to meet Born and Huang's conditions of rotational invariance and zero stress. That leaves the modes at the superlattice's own wavevectors as they were calculated.", "There are imaginary modes at 2 of the 6 wavevectors that were calculated. The lowest calculated mode is 36i cm⁻¹ at Γ. It has 67% of its kinetic energy on Ca and 23% on O. Ca moves furthest. So the crystal would distort at 0 K, unless zero-point motion prevents it. Heat can make such a structure stable, which harmonic phonons can't show.", "The sums over the modes don't count as values, since they need every mode to be real. With every imaginary mode, which is 0.7% of all, taken as a real one of the same size, the sums over the zone give a mean frequency of 379 cm⁻¹, a zero-point energy of 70.5 meV per atom, and at 298 K an entropy of 19.3 and a heat capacity of 18.6 J/(K·mol of atoms). The lowest gap in the spectrum runs from 553 to 629 cm⁻¹.", "The dispersion's lines are in the reciprocal axes of the conventional cell, and run from Γ up to the wave that doubles the primitive cell. A point with * is interpolated, which is least sure for the lowest branches, and can make a real mode imaginary, or an imaginary one real. At ζ = 0 the longitudinal modes have their shift for that direction. A mode with * that lies below the lowest calculated one may be the interpolation's own error."]}, "run_times": {"this_property": ["Our DFT code, r²SCAN single point (20 atoms, 96 k-points): 26 s on 4 vCPUs (AMD EPYC).", "Our DFT code, r²SCAN single point, 141 runs: from 9 s (20 atoms, 96 k-points) to 36 s (40 atoms, 48 k-points) on 16 vCPUs (AMD EPYC), summing to 54 min.", "Our DFT code, r²SCAN DFPT permittivity and Born charges with their ground state (20 atoms, 36 k-points, further k-points of its own for the field's response): 23 s on 16 vCPUs (AMD EPYC).", "phonopy, phonon spectrum and thermal properties from given force constants (20 atoms): 7 s on 4 vCPUs (AMD EPYC).", "phonopy, phonon spectrum and thermal properties from given force constants (20 atoms): 51 s on 1 vCPU (Intel Xeon).", "phonopy, phonon density of states from given force constants (20 atoms): 15 s on 1 vCPU (Intel Xeon).", "phonopy, phonon dispersion from given force constants (20 atoms): 1 s on 1 vCPU (Intel Xeon).", "Together these used 15 vCPU-hours."]}}